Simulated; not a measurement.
{"formula": "TmCd", "space_group": "Pm-3m", "property": "sound speeds, the Debye temperature, and rough estimates of the thermal conductivity", "method": {"name": "Christoffel's equation for sound, starting from the crystal as relaxed in rev-vdW-DF2", "program": "VASP 6.6.1", "run_in": "rev-vdW-DF2", "by_quantity": ["Debye temperature, longitudinal speed of sound, transverse speed of sound: rev-vdW-DF2, from the elastic constants"], "in_general": "The elastic constants, from strained cells in the ground state's own method, give the speeds and the Debye temperature. Cahill's model gives the conductivity of a glass, and Slack's formula a rough one for the crystal, with no scattering calculated and the anharmonicity guessed from Poisson's ratio. In our test on 51 measured crystals, with r²SCAN's elastic constants, Slack's was typically off by a factor of 2.6, either way. The ground state's own program gives the stresses. Our own scripts fit the elastic constants to them, and apply the published formulas.", "caveats": ["Our PAW files hold the 4f electrons of Tm in the core, as those of a trivalent ion, so its 4f moments and levels are left out unless a method treats that shell by name."]}, "values": {"longitudinal_sound_speed_of_a_polycrystal_in_km/s": 3.32, "shear_sound_speed_of_a_polycrystal_in_km/s": 1.75, "Debye_mean_of_the_sound_speeds_in_km/s": 1.91, "highest_sound_speed_in_any_direction_in_km/s": 3.68, "lowest_sound_speed_in_any_direction_in_km/s": 1.21, "acoustic_impedance_of_a_polycrystal_in_MRayl": 31.7, "Debye_temperature_from_the_elastic_constants_in_K": 195, "least_lattice_thermal_conductivity_at_300_K_by_Cahill's_model_in_W/(m_K)": 0.44, "lattice_thermal_conductivity_at_300_K_by_Slack's_formula_in_W/(m_K)": null}, "structure": {"cell": {"a": 3.658}, "sites": [["Tm", "1a", 0, 0, 0], ["Cd", "1b", 0.5, 0.5, 0.5]], "relaxed_in": "rev-vdW-DF2", "starting_structure": "a measured one from the Crystallography Open Database"}, "notes_on_the_results": {"notes": ["Sound, from the elastic constants by VASP's rev-vdW-DF2: in a polycrystal 3.32 km/s lengthwise and 1.75 in shear, from a bulk modulus of 66.1 GPa, a shear modulus of 29.2 GPa and a density of 9.55 g/cm³. Its acoustic impedance is 31.7 MRayl.", "The three waves' speeds in km/s are 2.98, 2.23 and 2.23 along a. Over all directions they range from 1.21 to 3.68.", "Debye temperature: 195 K, from a mean speed of 1.91 km/s, which is over the single crystal's directions and weights the slowest waves most.", "Cahill's model gives 0.44 W/(m K) at 300 K for the conductivity that its lattice would have as a glass, which is roughly the least that it could have.", "In rev-vdW-DF2 it is a metal, whose electrons carry and scatter heat, so Slack's estimate is left out."]}, "run_times": {"this_calculation": ["The learned potential PET-OMat, finite-difference Hessian to precondition DFT's relaxation, 2 runs (2 atoms): 1 s each on 4 vCPUs (Intel Xeon).", "VASP, rev-vdW-DF2 relaxation in a fixed cell for the elastic constants, 2 runs (2 atoms, 22×22×22 k-mesh, 1 step): 4.3 to 4.5 min each on 16 vCPUs (AMD EPYC).", "Together these used 2.3 vCPU-hours."]}}